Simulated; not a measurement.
{"formula": "Sr4O(SeO3)Se2", "space_group": "Pm", "property": "orbital make-up of the electronic states", "method": {"name": "r²SCAN, with Löwdin's projections of the states", "program": "our DFT code", "known_error": "In our tests on 61 crystals, our DFT code and VASP agreed within 0.05 eV on a centre and 1 point on a share nine times in ten, but another choice of orbitals often changes a share by 10 to 60% of itself, and typically moves a centre by 0.1 eV, or by 0.3 for an early metal's d and 0.7 for a metal's p."}, "notes": ["Our DFT code projects the states on free atoms' orbitals, made orthogonal by Löwdin's method, and our own script averages over energy, so counts and shares are approximate.", "A shell's centre is the mean energy of the middle 80% of its filled states, over all its element's atoms, and its marks are the means around their 10% and 90% points. Its count includes its share of the bonds, so a formally empty shell has one too.", "What a shell has below the lowest energy that is counted, as in the 2s bands of N, O and F, is left out, so its count can be short.", "Energies are from the valence-band top, and states are counted down to −12 eV. A shell may have gaps between its marks, so its centre is a mean and needn't be a level. Weight in a distant band can pull a mark far out, and the centre too.", "The shares of the highest filled and the lowest empty state are means over any states that are degenerate with them. Those within 0.3 eV can differ, since a flatter band nearby can outweigh that state.", "The empty d shell of Sr is projected on for the shares, and not for the counts.", "The d shell of Sr is wide enough to take in part of the neighbours' states, so its weight in the filled states can be too high.", "These states are calculated without spin–orbit coupling, which would split Se 4p.", "The remaining notes are on the crystal's structure and ground state.", "The gap in r²SCAN is typically 20 to 30% too narrow, by our tests."], "caution": "Some of these results are doubtful; see the notes after them.", "structure": {"cell": {"a": 4.202, "b": 9.215, "c": 6.625, "beta": 108.35}, "sites": [["Sr", "1a", 0, 0, 0], ["Sr", "1b", 0.0506, 0.5, 0.0975], ["Sr", "2c", 0.7482, 0.2758, 0.4988], ["O", "1a", 0.8819, 0, 0.5886], ["O", "1b", 0.6701, 0.5, 0.332], ["O", "2c", 0.1809, 0.1422, 0.3557], ["Se", "1a", 0.2561, 0, 0.5379], ["Se", "2c", 0.4516, 0.2586, 0.8931]], "relaxed_in": "r²SCAN", "starting_structure": "a calculated one from the Alexandria database"}, "values": {"filled_shells": {"O 2p": {"electrons_per_atom": 5.0, "centre_eV": -3.15, "lower_mark_eV": -6.5, "upper_mark_eV": -1.1}, "Se 4p": {"electrons_per_atom": 4.3, "centre_eV": -1.27, "lower_mark_eV": -5.6, "upper_mark_eV": -0.3}}, "shares_within_0.3_eV_of_the_valence_band_top_percent": {"Se 4p": 71, "O 2p": 16, "Sr 4d": 9, "the rest": 5}, "shares_within_0.3_eV_of_the_conduction_band_bottom_percent": {"Sr 4d": 42, "O 2p": 4, "Se 4p": 4, "the rest": 51}, "shares_of_the_highest_filled_state_percent": {"Se 4p": 92, "Sr 4d": 4, "O 2p": 2, "the rest": 2}, "shares_of_the_lowest_empty_state_percent": {"Sr 4d": 42, "O 2p": 3, "Se 4p": 1, "the rest": 54}}, "ground_state": {"method": "r²SCAN", "program": "our DFT code", "energy_above_hull_meV_per_atom": 116, "magnetic_order": "none"}, "notes_on_the_results": {"notes": ["The rest of the states lies in shells that aren't named, such as most elements' outer s, or in no orbital, as between the atoms. At the conduction-band bottom it is so large that the named shells are a poor description. Most metals' empty p shells aren't projected on, so their neighbours' counts and shares take in part of that weight."]}, "run_times": {"this_property": ["Our DFT code, r²SCAN single point with density of states, 2 runs (11 atoms, 84 k-points, 756-point k-mesh for the density of states): 47 to 50 s each on 16 vCPUs (AMD EPYC).", "Of these, the runs added for the analysis of the shells (methods run: r²SCAN) used 13 vCPU-minutes.", "Of these, the runs added for the analysis of the band edges (methods run: r²SCAN) used 13 vCPU-minutes.", "A calculation may also rest on runs that weren't added for it."]}}